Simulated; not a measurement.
{"formula": "MgZn2N2", "space_group": "P-3m1", "property": "lattice thermal conductivity", "of": {"temperature_K": 300}, "method": {"name": "the phonons' Boltzmann equation with three-phonon, four-phonon and isotope scattering, and wave-like tunnelling between branches, on forces from r²SCAN", "program": "The DFT code, phono3py 4.13 and FourPhonon 1.3, with our own scripts for the force constants", "known_error": "In our test of r²SCAN near 300 K on 7 crystals with such strongly damped phonons, it was typically a factor of 1.4 from the measured value, and mostly too low."}, "notes": ["The crystal is taken as perfectly ordered, and any mixing of its elements on one kind of site, as in a solid solution, would usually lower the conductivity, and greatly if their masses differ widely.", "The conductivity is a mean over directions, for the perfect lattice as it is at 0 K, whether or not that survives to this temperature.", "The force constants were fitted to the forces in 114 randomly displaced supercells, with Born charges found by perturbation theory with r²SCAN.", "The strongest bonds set the cubic forces' share, which says little of a loosely held atom.", "The carriers' medians are weighted by the heat that each mode carries, and that of the free path needn't be the product of the other two. These medians follow whichever modes still carry the heat, so more scattering can raise them.", "Branches are counted from the lowest at each wavevector.", "The phonons' mesh has 2,601 wavevectors, and a listed mode's share of the heat is that of all its equivalent wavevectors together. The modes nearest Γ also stand for the longer waves that the mesh misses, so their shares, and those of the lowest frequencies, depend on the mesh. The four-phonon rates are sampled at random, so the lifetime and share of a mode that is scattered mostly that way can be far off.", "Tunnelling between branches is in the conductivity, and is left out of the shares of the heat and of the medians.", "The grains' walls are taken to scatter every phonon. The values by axis within one grain have the bulk crystal's tunnelling.", "Wavevectors q are in the reciprocal axes of the conventional cell."], "caution": "Some of these results are doubtful; see the notes after them.", "structure": {"cell": {"a": 3.309, "c": 5.73}, "sites": [["Mg", "1a", 0, 0, 0], ["Zn", "2d", "1/3", "2/3", 0.3476], ["N", "2d", "1/3", "2/3", 0.7665]], "relaxed_in": "r²SCAN", "starting_structure": "a calculated one from the Alexandria database"}, "values": {"conductivity_W_per_m_K": 3.7, "conductivity_by_axis_W_per_m_K": {"a": 3.6, "b": 3.6, "c": 3.7}, "isotopically_pure_conductivity_W_per_m_K": 3.7, "conductivity_in_100_nm_grains_W_per_m_K": 3.1, "conductivity_by_axis_within_one_100_nm_grain_W_per_m_K": {"a": 3.0, "b": 3.0, "c": 3.2}, "frequency_below_which_heat_is_carried_in_100_nm_grains_cm-1": {"50%": 96, "90%": 305}, "percent_of_heat_by_the_lowest_three_branches_in_100_nm_grains": 64, "lattice_thermal_diffusivity_mm2_per_s": 1.2, "isochoric_heat_capacity_MJ_per_m3_K": 3.13, "heat_carriers": {"median_free_path_nm": 6.0, "median_speed_km_per_s": 3.8, "median_lifetime_ps": 1.7, "percent_of_heat_capacity_that_carries_half_the_heat": 1.2}, "frequency_below_which_heat_is_carried_cm-1": {"50%": 81, "90%": 271}, "percent_of_heat_by_frequency_cm-1": {"0 to 50": 28, "50 to 100": 32, "100 to 150": 15, "150 to 200": 11, "200 to 250": 3, "250 to 300": 3, "300 to 350": 2, "350 to 400": 1, "400 to 450": 1, "450 to 500": 1, "over 500": 4}, "percent_of_heat_by_branch": {"1": 15, "2": 28, "3": 27, "4": 7, "5": 7, "6": 3, "7 to 15": 13}, "modes_that_carry_the_most_heat": [{"branch": 3, "at": "q = (1/17, 0, 0)", "equivalent_wavevectors": 6, "frequency_cm-1": 48, "speed_km_per_s": 7.2, "lifetime_ps": 17, "percent_of_heat": 8.7}, {"branch": 2, "at": "q = (1/17, 0, 0)", "equivalent_wavevectors": 6, "frequency_cm-1": 25, "speed_km_per_s": 4.2, "lifetime_ps": 22, "percent_of_heat": 4.0}, {"branch": 2, "at": "q = (1/17, 0, 1/9)", "equivalent_wavevectors": 6, "frequency_cm-1": 44, "speed_km_per_s": 4.5, "lifetime_ps": 17, "percent_of_heat": 3.0}, {"branch": 3, "at": "q = (0, 1/17, 1/9)", "equivalent_wavevectors": 6, "frequency_cm-1": 67, "speed_km_per_s": 7.1, "lifetime_ps": 5.5, "percent_of_heat": 2.4}, {"branch": 1, "at": "q = (1/17, 0, 0)", "equivalent_wavevectors": 6, "frequency_cm-1": 24, "speed_km_per_s": 3.9, "lifetime_ps": 15, "percent_of_heat": 2.3}, {"branch": 2, "at": "q = (1/17, 1/17, 0)", "equivalent_wavevectors": 6, "frequency_cm-1": 56, "speed_km_per_s": 4.5, "lifetime_ps": 12, "percent_of_heat": 1.9}, {"branch": 2, "at": "q = (1/17, 1/17, 1/9)", "equivalent_wavevectors": 12, "frequency_cm-1": 50, "speed_km_per_s": 5.0, "lifetime_ps": 5.0, "percent_of_heat": 1.8}, {"branch": 1, "at": "q = (1/17, 0, 1/9)", "equivalent_wavevectors": 6, "frequency_cm-1": 33, "speed_km_per_s": 4.0, "lifetime_ps": 12, "percent_of_heat": 1.7}], "heat_capacity_weighted_anharmonic_linewidth_percent_of_frequency": 7.8, "cubic_forces_at_classical_thermal_displacements_percent_of_harmonic": 20, "four_phonon_percent_of_heat_carrying_phonons_scattering": 23, "tunnelling_percent_of_conductivity": 14}, "ground_state": {"method": "r²SCAN", "program": "dft", "energy_above_hull_meV_per_atom": 30, "magnetic_order": "none"}, "notes_on_the_results": {"notes": ["The conductivity would be 30% higher without four-phonon scattering, and unchanged in the relaxation-time approximation.", "Our own correction for the longest sound waves, which phono3py's mesh samples poorly, gives 10% of the conductivity.", "Tunnelling isn't calculated again for the mean values without four-phonon scattering, with one isotope of each element and in grains, but is held at 0.51 W/(m K).", "By the fitted force constants, the lowest optical mode at Γ is 146 cm⁻¹, moving the atoms mostly perpendicular to c, with 88% of its kinetic energy on Zn and 12% on N; and the lowest mode of the waves that double the cell, at L, is 37 cm⁻¹, with 82% of its kinetic energy on Zn and 15% on Mg. Under 40 cm⁻¹ the fit can be off by tens of cm⁻¹, and can hide a weak instability.", "At 300 K its phonons are strongly damped. Heat then also shifts their frequencies, which is left out, and can change the value by a third or more.", "A separate calculation of its harmonic spectrum, by frozen waves, found no imaginary mode at its own wavevectors.", "The remaining notes are on the crystal's structure and ground state.", "At its size, the gap in r²SCAN is typically 20 to 40% too narrow, by our tests, and can be under half the real one."]}, "run_times": {"this_property": ["Drawing of randomly displaced supercells: 1 s on 4 vCPUs (AMD EPYC).", "r²SCAN single point, 114 runs: from 8 s (20 atoms, 3×3×3 k-mesh) to 31 s (30 atoms, 20 k-points) on 4 vCPUs, summing to 26 min.", "r²SCAN single point, 4 runs (30 atoms): from 8 s (36 k-points) to 14 s (42 k-points) on 16 vCPUs (AMD EPYC), summing to 41 s.", "r²SCAN DFPT permittivity and Born charges with their ground state (5 atoms, 847 k-points, further k-points of its own for the field's response): 12 s on 16 vCPUs (AMD EPYC).", "phono3py and FourPhonon, phonon Boltzmann transport with three-phonon scattering and randomly sampled four-phonon processes, after a fit of force constants to given forces (5 atoms, 2,601 three-phonon q-points): 3.8 min on 16 vCPUs (AMD EPYC).", "Together these used 3.0 vCPU-hours."]}}